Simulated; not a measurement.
{"series": "Guests making the same hops into vacancies of amorphous WSi₂, in which only the guest changes", "guest": "Zn", "host": "amorphous WSi₂", "what": "One Zn atom on a site of W, hopping into a vacancy of that site's element beside it. A real glass needn't diffuse by vacancies, which can close up, above all when it's warm.", "method": "Plane-wave PAW DFT in our DFT code, in neutral cells at the host's own lattice, with a Gaussian smearing of 0.1 eV and no vibrational terms. r²SCAN relaxed the atoms to about 0.025 eV/Å, and ran climbing-image elastic bands to 0.06, at the one k-point (¼, ¼, ¼) and without the program's default test that a top has only one unstable direction. Its energies are single points with a search for lower electronic states, on a shifted 2×2×2 mesh, with a smooth cutoff centred on 510 eV, and are extrapolated to no smearing. PBEsol and RPBE have the same structures, scaled to the host's volume in that functional, with no relaxation or search of their own, so a very low barrier can come out negative. They start from r²SCAN's state, or for a foreign guest from V to Ni afresh, with a moment on it.", "search": "The learned potential PET-MAD-S 1.6 tried 24 random vacancies, each with up to three of its nearest like atoms. 23 stayed open at both ends of a hop with a barrier, and each took its easiest such hop. r²SCAN ran 12 of them for the host's own atom, and these are among those that it confirmed. So they aren't a fair sample of all its sites, and probably favour that atom over a guest. A guest starts from that atom's band. The potential also relaxed three bowed paths for it, and r²SCAN ran the lowest that went another way, if that was about as low. Other neighbours' hops, and the vacancy's way back round the guest, weren't tried.", "definitions": "The substitution energy is that of exchanging a host atom for the guest, with both elements as reservoirs. It and the binding count from any lower state to which the host relaxed once its atom was put back (host_settled_by_eV). A vacancy's formation energy is against its own element too. The binding is positive where the guest makes the vacancy cheaper to form. The barrier is the path's top over its start. The activation over the host's own atom is the guest's barrier, less that atom's on the same hop and less the binding. An element's reference is its crystal, relaxed in each functional: hexagonal close-packed Zn; body-centred cubic W. A rate is (kT/h) exp(−barrier/kT), with that prefactor assumed, for a guest that is already at the start. It ignores the hop back, and so is no rate of diffusion. Neighbours lie within 0.45 Å of the sum of the two covalent radii. Charges and volumes are Bader's, and are null where the program warned of unstable basins at or beside the guest, and for Be, whose charges proved erratic. Moments are Hirshfeld's, and in a host that is otherwise no magnet a small one on the cell alone may be an artefact. atoms_near lists those within 3.6 Å of the guest, by their x, y and z from it in Å. band is at the one k-point, and gives each image's distance of the guest from its start in Å, and its energy in eV. Of the other bands, an unfinished one was usually stopped as too high, so its top is no saddle, and one to no well ends under 0.05 eV below its top. band's_warnings are the program's own codes. estimated_change_at_a_relaxed_volume_eV comes from the pressures and the bulk modulus, and isn't included in any value.", "lab_check": "This sort of host hasn't been checked. In metallic glasses, changes between guests in the main method's mean activation over the host's own atom missed those in measured activation energies of diffusion by 105% of their size.", "known_errors": "Sites differ, and one guest's barriers in one host scatter by a median 60% of their mean. A missed path leaves a barrier too high. Twice as many bowed paths from another seed moved 48 barriers by a mean of 0.000 eV (0.0% of their mean size). Going from the one k-point to the mesh moved 1309 barriers of voids and vacancies by a mean of 0.05 eV (5% of their mean size), and a 3×3×3 mesh then moved 16 voids' barriers by a mean of 0.02 eV (1% of their mean size). VASP's r²SCAN, on the same structures, differed from 23 barriers by a mean of 0.005 eV (0.5% of their mean size). The test of a top's order left 13 voids' barriers unchanged, 12 of them in metallic glasses. Three more, in trial cells of nitrides, gave no comparison, as the repeat found a lower start. No larger cell was tried.", "the_host": {"cells": "3 periodic cells with no surface, chosen from four or five for a low energy and no strong Bragg peak, though so small a cell can be partly ordered or demixed. Learned potentials quenched them from the melt (NEP89, under 1 GPa, at about 2 and 10 K/ps). The learned PET-MAD-S 1.6 annealed each briefly and kept whichever of 580 or more local disturbances, swaps of unlike atoms among them, lowered it, and r²SCAN relaxed it to about zero stress. Such a glass can still settle further, and a deposited film can be more porous, less pure or crystalline.", "atoms_in_a_cell": {"Si": 72, "W": 36}, "in_r²SCAN_without_spin": {"density_g_cm3": 9.02, "one_cell's_rough_bulk_modulus_GPa": 180, "states_at_the_Fermi_level_per_eV_and_atom": 0.32, "mean_Bader_charges_e": {"Si": -0.1, "W": 0.2}}}, "over_the_hops": {"on_W_sites": {"substitution_energy_eV": {"count": 4, "mean": {"r²SCAN": 1.52, "PBEsol": 1.45, "RPBE": 1.4}, "r²SCAN's_range": [0.71, 2.32], "r²SCAN's_standard_error": 0.38, "methods'_agreement_beyond_0.05_eV": {"on_each_member's_sign": {"agree": 4, "disagree": 0}, "on_each_pair's_order": {"agree": 6, "disagree": 0}}}, "binding_to_the_vacancy_eV": {"count": 2, "mean": {"r²SCAN": 0.31, "PBEsol": 0.09, "RPBE": 0.16}, "r²SCAN's_range": [0.31, 0.32], "r²SCAN's_standard_error": 0.01, "methods'_agreement_beyond_0.05_eV": {"on_each_member's_sign": {"agree": 1, "disagree": 1}, "on_each_pair's_order": {"agree": 0, "disagree": 0, "too_close_to_tell": 1}}}, "barrier_eV": {"count": 4, "mean": {"r²SCAN": 0.68, "RPBE": 0.59}, "r²SCAN's_range": [0.54], "r²SCAN's_standard_error": 0.06, "methods'_agreement_beyond_0.05_eV": {"on_each_member's_sign": {"agree": 4, "disagree": 0}, "on_each_pair's_order": {"agree": 1, "disagree": 2, "too_close_to_tell": 3}}}, "activation_over_the_host's_own_atom_eV": {"count": 2, "mean": {"r²SCAN": -1.5, "PBEsol": -1.46, "RPBE": -1.48}, "r²SCAN's_range": [-1.95, -1.06], "r²SCAN's_standard_error": 0.44, "methods'_agreement_beyond_0.05_eV": {"on_each_member's_sign": {"agree": 2, "disagree": 0}, "on_each_pair's_order": {"agree": 1, "disagree": 0}}}}}, "hops": [{"hop": 1, "cell": 1, "between_sites_of": "W", "no_binding": "Beside the vacancy the guest led to an arrangement that is lower for the host's own atom too, and that gain would count as binding.", "barrier_eV": {"r²SCAN": 0.54, "PBEsol": 0.56}, "end_over_start_eV": {"r²SCAN": -0.13, "PBEsol": -0.22, "RPBE": -0.08}, "substitution_energy_eV": {"r²SCAN": 2.32, "PBEsol": 2.21, "RPBE": 2.14}, "barrier_of_the_host's_own_atom_eV": {"r²SCAN": 3.1, "PBEsol": 2.87, "RPBE": 2.85}, "vacancy's_formation_energy_with_no_guest_eV": {"PBEsol": 0.67, "RPBE": 0.39}, "log10_of_the_hop's_rate_per_s": {"100 °C": {"r²SCAN": 5.6, "PBEsol": 5.4, "RPBE": 4.2, "spread": 1.4}, "400 °C": {"r²SCAN": 9.1, "PBEsol": 9.0, "RPBE": 8.4, "spread": 0.7}}, "in_r²SCAN": {"with_no_vacancy": {"distance_from_the_site_Å": 0.3, "neighbours": {"Si": {"count": 8, "shortest_Å": 2.44, "mean_Å": 2.6}, "W": {"count": 1, "shortest_Å": 2.87, "mean_Å": 2.87}}, "charge_e": 0.12, "volume_Å³": 12.7, "moment_μB": 0.0}, "at_the_start": {"neighbours": {"Si": {"count": 8, "shortest_Å": 2.46, "mean_Å": 2.62}}, "charge_e": 0.15, "volume_Å³": 13.7, "moment_μB": 0.0, "atoms_near": "Si 2.05 0.79 1.11; Si -1.45 1.44 1.47; Si 0.68 1.99 -1.48; Si 0.93 -2.25 0.92; Si -0.49 0.20 -2.60; Si -1.59 -1.33 1.72; Si -2.48 0.39 -1.00; Si -0.73 -2.42 -1.09; Si 2.54 0.51 -1.76"}, "at_the_top": {"neighbours": {"Si": {"count": 8, "shortest_Å": 2.39, "mean_Å": 2.58}, "W": {"count": 1, "shortest_Å": 3.24, "mean_Å": 3.24}}, "charge_e": 0.12, "volume_Å³": 13.3, "moment_μB": 0.0, "atoms_near": "Si -0.94 1.99 0.95; Si -0.54 -2.20 -0.91; Si 1.27 -1.30 1.75; Si -1.42 -0.94 1.92; Si -0.30 0.43 -2.58; Si 2.23 1.02 1.07; Si 0.88 2.14 -1.34; Si -2.39 0.78 -1.01; W -2.86 -1.51 0.01; Si 2.82 0.78 -1.70"}, "moving_most_across_the_top": "Si, 2.5 Å from the guest", "at_the_end": {"neighbours": {"Si": {"count": 5, "shortest_Å": 2.44, "mean_Å": 2.6}, "W": {"count": 1, "shortest_Å": 2.72, "mean_Å": 2.72}}, "charge_e": 0.21, "volume_Å³": 13.8, "moment_μB": 0.0}, "jump_Å": 2.25, "neighbours_left_behind": 6, "other_atoms_that_moved_over_1_Å": ["Si 1.8", "Si 1.5", "Si 1.2", "Si 1.1", "Si 1.0", "W 1.0"], "band": [[0.0, 0.0], [0.0, 0.11], [0.2, 0.31], [0.4, 0.55], [0.5, 0.28], [0.5, 0.39], [1.3, 0.3], [2.1, 0.08], [2.4, 0.1], [2.3, 0.28], [2.2, -0.04]], "moved_with_spin": false, "rise_in_the_cell's_pressure_from_start_to_top_GPa": -0.2, "estimated_change_at_a_relaxed_volume_eV": {"barrier": 0.0}}}, {"hop": 2, "cell": 1, "between_sites_of": "W", "barrier_eV": {"r²SCAN": 0.7, "PBEsol": 0.55, "RPBE": 0.49}, "end_over_start_eV": {"r²SCAN": -0.05, "PBEsol": -0.19, "RPBE": -0.14}, "substitution_energy_eV": {"r²SCAN": 1.07, "PBEsol": 0.94, "RPBE": 0.97}, "binding_to_the_vacancy_eV": {"r²SCAN": 0.32, "PBEsol": -0.07, "RPBE": 0.05}, "activation_over_the_host's_own_atom_eV": {"r²SCAN": -1.95, "PBEsol": -1.81, "RPBE": -1.8}, "barrier_of_the_host's_own_atom_eV": {"r²SCAN": 2.32, "PBEsol": 2.43, "RPBE": 2.23}, "vacancy's_formation_energy_with_no_guest_eV": {"r²SCAN": 2.34, "PBEsol": 2.19, "RPBE": 1.98}, "log10_of_the_hop's_rate_per_s": {"100 °C": {"r²SCAN": 3.5, "PBEsol": 5.5, "RPBE": 6.3, "spread": 2.8}, "400 °C": {"r²SCAN": 7.9, "PBEsol": 9.0, "RPBE": 9.5, "spread": 1.6}}, "in_r²SCAN": {"with_no_vacancy": {"distance_from_the_site_Å": 0.2, "neighbours": {"Si": {"count": 5, "shortest_Å": 2.5, "mean_Å": 2.58}, "W": {"count": 5, "shortest_Å": 2.67, "mean_Å": 2.9}}, "charge_e": 0.25, "volume_Å³": 11.4, "moment_μB": 0.0}, "at_the_start": {"neighbours": {"Si": {"count": 4, "shortest_Å": 2.5, "mean_Å": 2.58}, "W": {"count": 4, "shortest_Å": 2.74, "mean_Å": 2.9}}, "charge_e": 0.24, "volume_Å³": 12.5, "moment_μB": 0.0, "atoms_near": "Si -0.17 -1.50 1.99; Si -1.43 -1.07 -1.80; Si -0.62 1.99 -1.46; Si 1.75 -1.57 -1.37; W 2.21 -1.28 1.01; W 1.02 1.08 2.33; Si -1.04 2.39 1.09; Si 1.90 1.31 -1.78; Si -2.62 -1.24 0.54; Si 1.45 2.59 0.18; W -2.76 1.02 -0.50; W -1.96 0.34 2.37"}, "at_the_top": {"neighbours": {"Si": {"count": 4, "shortest_Å": 2.3, "mean_Å": 2.43}, "W": {"count": 1, "shortest_Å": 2.62, "mean_Å": 2.62}}, "charge_e": 0.13, "volume_Å³": 14.7, "moment_μB": 0.0, "atoms_near": "Si -1.36 0.53 -1.77; Si 0.03 -0.42 2.32; Si 1.96 -0.74 -1.30; Si -2.52 -0.16 0.67; W 2.32 -0.39 1.16; Si -0.57 2.94 -1.25; Si 1.96 2.22 -1.62; W 1.13 2.00 2.47; Si 0.69 -1.41 -3.11; W -1.89 1.34 2.62; W -2.78 2.13 -0.32; Si -2.91 -1.82 -1.07"}, "moving_most_across_the_top": "the guest", "at_the_end": {"neighbours": {"Si": {"count": 5, "shortest_Å": 2.51, "mean_Å": 2.58}, "W": {"count": 1, "shortest_Å": 3.03, "mean_Å": 3.03}}, "charge_e": 0.26, "volume_Å³": 12.9, "moment_μB": 0.0}, "jump_Å": 2.71, "neighbours_left_behind": 5, "other_atoms_that_moved_over_1_Å": [], "band": [[0.0, 0.0], [0.0, 0.11], [1.0], [1.9, 0.23], [2.5, -0.02], [2.7, -0.16], [2.7, -0.11], [2.6, -0.08], [2.7, -0.14]], "band's_warnings": ["neb_end_point"], "other_bands'_tops_eV": ["0.58"], "moved_with_spin": false, "rise_in_the_cell's_pressure_from_start_to_top_GPa": 0.15, "estimated_change_at_a_relaxed_volume_eV": {"barrier": 0.0}}}, {"hop": 3, "cell": 2, "between_sites_of": "W", "doubts": ["Some of these results are doubtful; see the notes after them."], "barrier_eV": {"r²SCAN": 0.67, "PBEsol": 0.73, "RPBE": 0.57}, "end_over_start_eV": {"r²SCAN": 0.45, "PBEsol": 0.57, "RPBE": 0.5}, "substitution_energy_eV": {"r²SCAN": 0.71, "PBEsol": 0.77, "RPBE": 0.74}, "binding_to_the_vacancy_eV": {"r²SCAN": 0.31, "PBEsol": 0.25, "RPBE": 0.27}, "activation_over_the_host's_own_atom_eV": {"r²SCAN": -1.06, "PBEsol": -1.12, "RPBE": -1.16}, "barrier_of_the_host's_own_atom_eV": {"r²SCAN": 1.42, "PBEsol": 1.6, "RPBE": 1.46}, "vacancy's_formation_energy_with_no_guest_eV": {"PBEsol": 1.51, "RPBE": 1.26}, "log10_of_the_hop's_rate_per_s": {"100 °C": {"r²SCAN": 3.8, "PBEsol": 3.1, "RPBE": 5.2, "spread": 2.1}, "400 °C": {"r²SCAN": 8.1, "PBEsol": 7.7, "RPBE": 8.9, "spread": 1.2}}, "in_r²SCAN": {"with_no_vacancy": {"distance_from_the_site_Å": 0.4, "neighbours": {"Si": {"count": 5, "shortest_Å": 2.46, "mean_Å": 2.52}, "W": {"count": 3, "shortest_Å": 2.68, "mean_Å": 2.82}}, "charge_e": 0.2, "volume_Å³": 12.4, "moment_μB": 0.0}, "at_the_start": {"neighbours": {"Si": {"count": 4, "shortest_Å": 2.42, "mean_Å": 2.52}, "W": {"count": 2, "shortest_Å": 2.69, "mean_Å": 2.91}}, "charge_e": 0.14, "volume_Å³": 14.5, "moment_μB": 0.0, "atoms_near": "Si 0.09 -0.47 -2.37; Si -0.55 -0.06 2.45; Si -0.88 -2.36 0.30; Si -1.08 2.37 0.23; W 1.01 1.97 1.53; Si -2.64 0.32 -0.83; Si 2.67 0.31 0.77; W -2.70 -0.83 1.33; Si 0.74 -2.78 2.10"}, "at_the_top": {"neighbours": {"Si": {"count": 3, "shortest_Å": 2.45, "mean_Å": 2.49}}, "charge_e": 0.3, "volume_Å³": 15.2, "moment_μB": 0.0, "atoms_near": "Si -1.72 -1.12 1.34; Si 2.14 -0.91 -0.92; Si -0.12 1.52 -2.00; Si 1.95 1.61 1.55; Si 1.53 -2.37 0.95; Si -1.46 -2.61 -0.62; Si -0.73 -0.72 -2.96; Si 2.30 1.61 -1.50; Si -1.30 1.14 2.83; Si 0.05 -1.56 2.94; W -2.58 0.87 -2.32; Si 2.84 -0.62 2.10; Si 0.42 -2.87 -2.12"}, "moving_most_across_the_top": "the guest", "at_the_end": {"neighbours": {"Si": {"count": 5, "shortest_Å": 2.47, "mean_Å": 2.58}, "W": {"count": 3, "shortest_Å": 2.88, "mean_Å": 2.94}}, "charge_e": 0.23, "volume_Å³": 14.6, "moment_μB": 0.0}, "jump_Å": 2.54, "neighbours_left_behind": 4, "other_atoms_that_moved_over_1_Å": ["Si 1.1"], "band": [[0.0, 0.0], [0.0, 0.05], [0.5, 0.21], [1.2, 0.55], [1.6, 0.53], [1.7, 0.57], [1.6, 0.65], [1.7, 0.71], [2.0, 0.57], [2.4, 0.53], [2.5]], "other_bands'_tops_eV": ["0.72"], "moved_with_spin": false, "rise_in_the_cell's_pressure_from_start_to_top_GPa": 0.26, "estimated_change_at_a_relaxed_volume_eV": {"barrier": 0.0}}, "notes_on_the_results": {"doubts": ["At the start, a host atom lies over 1 Å from its place in the hop of the host's own atom.", "At the end, a host atom lies over 1 Å from its place in the hop of the host's own atom."]}}, {"hop": 4, "cell": 3, "between_sites_of": "W", "left_the_site": "With no vacancy beside it, the guest slid 1.2 Å off the site.", "no_binding": "The guest's places with and without the vacancy are 1.6 Å apart, so the difference between two sites might count as binding.", "doubts": ["At the start, the guest lies over 1 Å from its place in the hop of the host's own atom."], "barrier_eV": {"PBEsol": 0.71, "RPBE": 0.67}, "end_over_start_eV": {"r²SCAN": 0.26, "PBEsol": 0.23, "RPBE": 0.29}, "substitution_energy_eV": {"r²SCAN": 1.98, "PBEsol": 1.87, "RPBE": 1.76}, "barrier_of_the_host's_own_atom_eV": {"r²SCAN": 2.56, "PBEsol": 2.48, "RPBE": 2.4}, "vacancy's_formation_energy_with_no_guest_eV": {"r²SCAN": 1.39, "PBEsol": 1.53, "RPBE": 1.28}, "log10_of_the_hop's_rate_per_s": {"100 °C": {"r²SCAN": 1.8, "PBEsol": 3.3, "RPBE": 3.8, "spread": 2.0}, "400 °C": {"r²SCAN": 7.0, "PBEsol": 7.8, "RPBE": 8.1, "spread": 1.1}}, "in_r²SCAN": {"with_no_vacancy": {"distance_from_the_site_Å": 1.2, "neighbours": {"Si": {"count": 2, "shortest_Å": 2.44, "mean_Å": 2.45}, "W": {"count": 3, "shortest_Å": 2.55, "mean_Å": 2.8}}, "charge_e": 0.19, "volume_Å³": 13.1, "moment_μB": 0.0}, "at_the_start": {"neighbours": {"Si": {"count": 4, "shortest_Å": 2.32, "mean_Å": 2.44}, "W": {"count": 2, "shortest_Å": 2.75, "mean_Å": 2.79}}, "charge_e": 0.15, "volume_Å³": 13.4, "moment_μB": 0.0, "atoms_near": "Si 0.63 -0.44 2.18; Si -2.09 -0.64 -1.04; Si -1.24 1.71 -1.23; Si 1.62 0.54 -1.93; W 1.01 2.53 -0.33; W 2.82 0.01 0.28; Si 1.66 -2.25 0.60; Si 1.04 1.79 2.07; Si -2.63 -1.02 1.21; Si 0.92 -1.67 -2.56; Si -0.18 -3.36 -0.75"}, "at_the_top": {"neighbours": {"Si": {"count": 5, "shortest_Å": 2.39, "mean_Å": 2.54}, "W": {"count": 1, "shortest_Å": 2.78, "mean_Å": 2.78}}, "charge_e": 0.38, "volume_Å³": 12.5, "moment_μB": 0.0, "atoms_near": "Si 1.46 -1.59 1.02; Si -0.40 0.82 -2.26; Si 2.13 0.70 1.10; Si -1.17 -1.47 -1.90; Si -1.88 -1.96 0.25; W 1.87 1.62 -1.26; Si -0.41 2.77 -0.70; Si -2.55 0.10 1.39; Si -0.61 0.95 2.73; Si -0.61 -1.62 2.56; Si -2.76 1.95 -0.20; W 0.68 2.92 1.63; Si 2.18 -0.47 -2.67"}, "moving_most_across_the_top": "the guest", "at_the_end": {"neighbours": {"Si": {"count": 6, "shortest_Å": 2.43, "mean_Å": 2.55}, "W": {"count": 2, "shortest_Å": 2.74, "mean_Å": 2.77}}, "charge_e": 0.27, "volume_Å³": 12.0, "moment_μB": 0.0}, "jump_Å": 2.33, "neighbours_left_behind": 3, "other_atoms_that_moved_over_1_Å": ["Si 1.2"], "band": [[0.0, 0.0], [0.1, 0.1], [0.1, 0.15], [0.3, 0.18], [0.6, 0.27], [1.1, 0.51], [1.6], [2.0, 0.51], [2.2, 0.38], [2.3, 0.31], [2.3, 0.25]], "moved_with_spin": false, "rise_in_the_cell's_pressure_from_start_to_top_GPa": 0.08, "estimated_change_at_a_relaxed_volume_eV": {"barrier": 0.0}}}], "run_times": ["r²SCAN relaxations and elastic bands in our DFT code, for a hop into a vacancy, 4 runs (107 atoms): 31 to 55 s each on one H200.", "searches for lower electronic states, and single points in r²SCAN, PBEsol and RPBE, in our DFT code, 6 runs (107 to 108 atoms): 21 to 77 s each on one H200.", "a search for paths on the learned potential PET-MAD-S 1.6, 4 runs (107 atoms): 533 to 757 s each on 4 vCPUs (AMD EPYC, Intel Xeon).", "r²SCAN relaxations and elastic bands in our DFT code, for a hop into a vacancy, 4 runs (107 atoms): 40 to 81 s each on one H100.", "searches for lower electronic states, and single points in r²SCAN, PBEsol and RPBE, in our DFT code, 9 runs (107 to 108 atoms): 25 to 85 s each on one H100.", "r²SCAN relaxations in our DFT code, of a guest on the host's site, 4 runs (108 atoms): 112 to 509 s each on 8 vCPUs (AMD EPYC, Intel Xeon).", "r²SCAN relaxation of an element's crystal in our DFT code, 2 runs (1 to 2 atoms): 9 s each on 8 vCPUs (AMD EPYC).", "PBEsol relaxation of an element's crystal in our DFT code, 2 runs (1 to 2 atoms): 6 to 7 s each on 8 vCPUs (AMD EPYC).", "RPBE relaxation of an element's crystal in our DFT code, 2 runs (1 to 2 atoms): 7 to 8 s each on 8 vCPUs (AMD EPYC)."]}